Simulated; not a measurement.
{"formula": "V2Ni3Ge", "space_group": "P6_3/mmc", "property": "magnetic moments under pressure", "method": {"name": "r²SCAN, from cells of slightly less and more volume with the shape and atoms relaxed, at 0 K", "program": "dft", "known_error": "In our tests of r²SCAN on three strongly magnetic metals, the net moment's fall with pressure was within 12% of the measured one in two of them, but three times too small in YFe₂, and in 29 crystals whose d ln m/d ln V was 1 or more, another meta-GGA found no magnetic order in half, and typically differed by a factor of two in the rest."}, "notes": ["r²SCAN can give V, Cr or Mn moments that are too large, or that the real metal lacks, and may then make it far too soft. In one test, on ten metals in which a third or more of the atoms were of those elements and had at least 1 μB, three bulk moduli were 24 to 43% below the measured ones, and the rest within 18%.", "The remaining notes are on the crystal's structure and ground state.", "r²SCAN can give a metal moments that are too large, or that the real one lacks, and can choose the wrong order."], "structure": {"cell": {"a": 4.76, "c": 7.409}, "sites": [["V", "4f", "1/3", "2/3", 0.0692], ["Ni", "6h", 0.8279, 0.6558, 0.25], ["Ge", "2a", 0, 0, 0]], "relaxed_in": "r²SCAN", "starting_structure": "a guess, made by putting other elements into a known structure and scaling its cell"}, "values": {"log_moment_slope_with_log_volume": 1.22, "hydrostatic_bulk_modulus_GPa": 197}, "ground_state": {"method": "r²SCAN", "program": "dft", "energy_above_hull_meV_per_atom": 34, "magnetic_order": "ferromagnetic"}, "notes_on_the_results": {"notes": ["With 2% less and more volume (steps of 0.02 in ln V), and the shape and atoms relaxed, in the same magnetic order, the pressure changes by +4.14 and −3.76 GPa, which is a bulk modulus of 197 GPa. Each 1% of volume changes a by 0.37% and c by 0.26%.", "The integral of the spin density's size, which is 0.76 μB per atom, changes by −2.42% when squeezed and by +2.48% when stretched, so d ln m/d ln V is 1.22. The net moment changes by −0.085 and +0.087 μB per formula unit."]}, "run_times": {"this_property": ["r²SCAN relaxation in a fixed cell, 5 runs (12 atoms, 847 k-points, spin-polarised): from 16 s (1 step) to 39 s (3 steps) on 16 vCPUs (Intel Xeon), summing to 2.3 min."]}}